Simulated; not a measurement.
{"formula": "ScZrCu", "space_group": "C2/m", "property": "relaxed structure and formation energy", "method": {"name": "r²SCAN", "program": "dft", "known_error": "On alloys and other crystals with few anions or none in our tests, it missed measured formation enthalpies by 0.05 eV per atom and volumes by 1.5% on average. Its competing phases and elements may have used any of our builds. Put on one zero, their energies agreed within 0.13 meV per atom in nine of ten, but about one magnetic run in fifty ended in another state."}, "notes": ["A learned potential took the relaxation's first steps, and DFT finished it. No distortion of lower symmetry was looked for, except any that an order of spins or orbitals brings, so the crystal may be unstable against one.", "The hull is built from a list of measured and predicted phases of these elements, in the same method. Most of those were relaxed by a learned potential and then loosely by DFT, which in a few left the potential's cell as it was.", "In our tests the cohesive energies of 22 transition metals missed by 0.4 eV per atom on average, and a compound carries its elements' errors in proportion.", "The states at the Fermi level are averaged over about 0.1 eV.", "The formation energy is relative to hcp Sc (ferromagnetic in r²SCAN, unlike the real metal; the moments lower that metal by about 40 meV per Sc atom), ω-Zr (lower in r²SCAN than its usual form) and fcc Cu.", "Our list of phases has no other structure of this formula, so none was compared."], "caution": "Some of these results are doubtful; see the notes after them.", "values": {"formation_energy_eV_per_atom": -0.119, "energy_above_hull_meV_per_atom": 61, "cohesive_energy_eV_per_atom": 4.66, "band_gap_eV": 0.0, "states_at_fermi_level_per_eV_per_atom": 0.78, "unenhanced_sommerfeld_coefficient_mJ_per_K2_per_mol_of_atoms": 1.85, "density_g_per_cm3": 5.71, "volume_Å3_per_atom": 19.36, "magnetic_order": "ferromagnetic", "kind_of_order_is_decided_in_this_method": false, "net_moment_μB_per_formula_unit": 0.51, "dimensions_of_bonding": 3, "is_polar": false, "nearest_neighbours_Å": {"Sc–Cu": 2.79, "Zr–Cu": 2.81}, "neighbours": {"Sc": "4 Cu (2 at 2.79 and 2 at 2.94 Å), 4 Zr (1 at 3.16, 2 at 3.20 and 1 at 3.26 Å) and 5 Sc (2 at 3.19, 1 at 3.20 and 2 at 3.33 Å)", "Zr": "4 Cu (2 at 2.81 and 2 at 2.83 Å), 4 Zr (2 at 3.06 and 2 at 3.19 Å) and 4 Sc (1 at 3.16, 2 at 3.20 and 1 at 3.26 Å)", "Cu": "4 Sc (2 at 2.79 and 2 at 2.94 Å), 4 Zr (2 at 2.81 and 2 at 2.83 Å) and 3 Cu (1 at 2.89 and 2 at 3.19 Å)"}, "lowest_mixture_of_other_formulas": [{"formula": "ScCu", "space_group": "Pm-3m", "share_of_atoms": 0.6, "formation_energy_eV_per_atom": -0.27, "structure_is_from": "the Materials Project"}, {"formula": "ScZr8", "space_group": "P6/mmm", "share_of_atoms": 0.3, "formation_energy_eV_per_atom": -0.02, "structure_is_by_analogy": true}, {"formula": "Zr2Cu", "space_group": "I4/mmm", "share_of_atoms": 0.1, "formation_energy_eV_per_atom": -0.128, "structure_is_from": "the Materials Project"}], "energy_above_that_mixture_meV_per_atom": 61}, "structure": {"cell": {"a": 11.735, "b": 3.192, "c": 6.403, "beta": 104.43}, "sites": [["Sc", "4i", 0.1406, 0, 0.0707], ["Zr", "4i", 0.1603, 0, 0.5869], ["Cu", "4i", 0.4922, 0, 0.7214]], "relaxed_in": "r²SCAN", "before_relaxation": {"source": "a calculated one from the Alexandria database", "space_group": "C2/m", "cell": {"a": 11.818, "b": 3.214, "c": 6.39, "beta": 104.75}, "sites": [["Sc", "4i", 0.1435, 0, 0.0736], ["Zr", "4i", 0.1605, 0, 0.5852], ["Cu", "4i", 0.4942, 0, 0.7266]]}}, "notes_on_the_results": {"notes": ["The magnetic order is undecided, since a rougher run with opposed spins, which are slight within the atomic spheres, ended near or below parallel spins and wasn't followed up. DFT often gives a metal weak moments that the real one lacks, so this one's may not be real."]}, "run_times": {"relaxation_and_ground_state": ["The learned potential PET-MAD, first guess at the structure, which DFT may not use (6 atoms): 8 s on 4 vCPUs (AMD EPYC).", "r²SCAN single point, 6 runs (6 atoms): from 11 s (288 k-points, light settings) to 65 s (288 k-points, spin-polarised, light settings) on 4 vCPUs (Intel Xeon), summing to 3.4 min.", "r²SCAN single point, 4 runs: from 7 s (6 atoms, 960 k-points) to 66 s (6 atoms, 960 k-points, spin-polarised) on 16 vCPUs, summing to 94 s.", "r²SCAN relaxation, 2 runs (6 atoms, 400 k-points, 6 steps): 8 s and 15 s (spin-polarised) on 16 vCPUs (AMD EPYC).", "r²SCAN single point with band energies (6 atoms, 960 k-points, bands at 501 k-points, spin-polarised): 21 s on 16 vCPUs (AMD EPYC).", "Together these used 51 vCPU-minutes."]}}